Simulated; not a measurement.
{"formula": "NbPt3", "space_group": "Pmmn", "property": "Bader charges", "method": {"name": "r²SCAN, with Bader's analysis of the density", "program": "our DFT code", "known_error": "In our tests on over 100 crystals, our DFT code's and VASP's mean charges of an element differed by 0.01 e in the median, and by about 0.3 e at most, in perchlorates, where our DFT code's match a calculation with all the electrons."}, "notes": ["A Bader charge is not an oxidation state: in a salt it's usually smaller, and in an alloy it also counts how the atoms share the space.", "Our own script averages the atoms' charges, and gives any maximum of the density on a bond between two like atoms of a non-metal or metalloid to those atoms.", "Electrons between the atoms, as in an electride, count as an atom's unless the density has a maximum there.", "The values leave out spin–orbit coupling."], "structure": {"origin_choice": 2, "cell": {"a": 4.59, "b": 5.565, "c": 4.899}, "sites": [["Nb", "2a", 0.25, 0.25, 0.1581], ["Pt", "2b", 0.25, 0.75, 0.1591], ["Pt", "4e", 0.25, 0.5001, 0.665]], "relaxed_in": "r²SCAN", "starting_structure": "a calculated one from the Materials Project"}, "values": {"mean_charges_e": {"Nb": 1.71, "Pt": -0.57}, "mean_basin_volumes_Å3": {"Nb": 11.7, "Pt": 17.0}}, "ground_state": {"method": "r²SCAN", "program": "our DFT code", "energy_above_hull_meV_per_atom": 0, "magnetic_order": "none"}, "run_times": {"this_property": ["Our DFT code, r²SCAN single point with Bader charges (8 atoms, 720 k-points): 21 s on 4 vCPUs (AMD EPYC)."]}}